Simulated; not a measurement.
{"formula": "EuPSe3", "space_group": "P2_1/c", "property": "relaxed structure and formation energy", "method": {"name": "r²SCAN+rVV10", "program": "dft", "known_error": "On compounds with a large volume per atom in our tests, it missed measured formation enthalpies by 0.06 eV per atom and volumes by 1.7% on average. Its competing phases and elements may have used one too. Put on one zero, their energies agreed within 0.13 meV per atom in nine of ten, but about one magnetic run in fifty ended in another state."}, "notes": ["A learned potential took the relaxation's first steps, and DFT finished it. No distortion of lower symmetry was looked for, except any that an order of spins or orbitals brings, so the crystal may be unstable against one.", "The hull is built from a list of measured and predicted phases of these elements, in the same method. Most of those were relaxed by a learned potential and then loosely by DFT, which in a few left the potential's cell as it was.", "A label such as Se1 counts that element's sites, in the structure's order.", "Our list of phases has no other structure of this formula, so none was compared.", "r²SCAN can make the volume of a compound of divalent Eu 5% too small.", "r²SCAN+rVV10 can choose the wrong magnetic order, or give one to a crystal that really has none."], "caution": "Some of these results are doubtful; see the notes after them.", "values": {"formation_energy_eV_per_atom": -1.113, "energy_above_hull_meV_per_atom": 0, "cohesive_energy_eV_per_atom": 3.92, "band_gap_eV": 0.48, "gap_is_direct": true, "least_direct_gap_eV": 0.48, "density_g_per_cm3": 5.41, "volume_Å3_per_atom": 25.76, "magnetic_order": "ferromagnetic", "kind_of_order_is_decided_in_this_method": false, "net_moment_μB_per_formula_unit": 7.0, "dimensions_of_bonding": 3, "is_polar": false, "nearest_neighbours_Å": {"P–Se": 2.19, "Eu–Se": 3.11}, "neighbours": {"Eu": "8 Se at 3.11 to 3.30 Å [1 more Se at 4.04 Å]", "P": "3 Se (2 at 2.19 and 1 at 2.20 Å) and 1 P at 2.24 Å", "Se1": "1 P at 2.19 Å and 3 Eu (1 at 3.13, 1 at 3.15 and 1 at 3.30 Å)", "Se2": "1 P at 2.20 Å and 3 Eu (1 at 3.20, 1 at 3.22 and 1 at 3.30 Å)", "Se3": "1 P at 2.19 Å and 2 Eu at 3.11 and 3.13 Å"}, "lowest_mixture_of_other_formulas": [{"formula": "EuSe2", "space_group": "P2_1", "share_of_atoms": 0.6, "formation_energy_eV_per_atom": -1.651, "structure_is_by_analogy": true}, {"formula": "PSe", "space_group": "P2_1/c", "share_of_atoms": 0.4, "formation_energy_eV_per_atom": -0.082, "structure_is_from": "the Materials Project"}], "energy_above_that_mixture_meV_per_atom": -90}, "measured": ["Measured at an unlisted temperature: a = 6.957 Å, b = 7.793 Å, c = 11.873 Å and β = 124.57° (Jörgens et al., Zeitschrift für anorganische und allgemeine Chemie 629, 429, 2003; COD 1536188). The relaxed volume is 2.8% smaller. In the measured cell, the relaxed fractional coordinates put every atom within 0.07 Å of its measured place.", "Measured: volume 26.50 Å³/atom (diffraction)."], "structure": {"cell": {"a": 6.888, "b": 7.744, "c": 11.709, "beta": 124.41}, "sites": [["Eu", "4e", 0.2101, 0.1127, 0.2509], ["P", "4e", 0.1273, 0.6057, 0.0642], ["Se", "4e", 0.1036, 0.1928, 0.9438], ["Se", "4e", 0.2824, 0.6973, 0.9546], ["Se", "4e", 0.378, 0.0075, 0.7679]], "relaxed_in": "r²SCAN+rVV10", "before_relaxation": {"source": "a measured one from the Crystallography Open Database", "space_group": "P2_1/c", "cell": {"a": 6.957, "b": 7.793, "c": 11.873, "beta": 124.57}, "sites": [["Eu", "4e", 0.2109, 0.1084, 0.2504], ["P", "4e", 0.1233, 0.6056, 0.0634], ["Se", "4e", 0.1104, 0.1957, 0.9464], ["Se", "4e", 0.282, 0.6993, 0.9585], ["Se", "4e", 0.3689, 0.0035, 0.7664]]}}, "notes_on_the_results": {"notes": ["The lowest orders that were compared lie within 1 meV per magnetic atom of each other, so in this method the crystal would order only below about 10 K, if at all, unless other pairs of spins couple more strongly.", "Through its 8 Se, Eu shares edges with 4 Eu and 2 P, and corners with 6 Eu and 4 P. Through its 3 Se, P shares edges with 2 Eu, and corners with 4 Eu.", "The formation energy is relative to distorted bcc Eu (antiferromagnetic in r²SCAN+rVV10), black P (measured enthalpies usually start from red P or else from white P, which lies higher) and trigonal Se.", "The relaxed crystal is itself among the listed phases, one from the Materials Project, and the Materials Project or the COD lists a sample in its space group.", "The magnetic order is undecided, since the lowest states are too close to rank with confidence.", "The band gap is direct, at the zone-boundary point k = (0.5, 0, 0). Both edges of the gap belong to the majority spin. The valence bands are as high at a point near k = (0.2, 0, 0.23), to within 0.01 eV. r²SCAN puts europium's filled 4f states too high, so the real gap may be much wider than r²SCAN's. Here k is in the reciprocal axes of the conventional cell."]}, "run_times": {"relaxation_and_ground_state": ["r²SCAN+rVV10 single point, 21 runs (spin-polarised): from 14 s (20 atoms, 36 k-points, light settings) to 72 s (20 atoms, 72 k-points) on 16 vCPUs (AMD EPYC), summing to 10 min.", "r²SCAN+rVV10 relaxation (20 atoms, 36 k-points, spin-polarised, 5 steps): 33 s on 16 vCPUs (AMD EPYC).", "r²SCAN+rVV10 single point with band energies, 3 runs (20 atoms, 72 k-points, spin-polarised): from 36 s (bands at 10 k-points) to 68 s (bands at 101 k-points) on 16 vCPUs (AMD EPYC), summing to 2.6 min.", "Together these used 3.5 vCPU-hours."]}}